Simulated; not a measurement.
{"formula": "PbSnTe2", "space_group": "R3m", "property": "Seebeck coefficient against doping and temperature", "of": {"carriers": "electrons"}, "method": {"name": "Boltzmann equation at a constant relaxation time, on r²SCAN's bands with spin–orbit coupling and without rVV10", "program": "The DFT code and BoltzTraP2 26.3.1", "known_error": "In our tests on six undoped semimetals at 300 K, it had the wrong sign in four, and missed the measured coefficients by 9 to 177 μV/K. In later tests with the DFT code on ScAs and WSi₂, whose bands overlap by over 1 eV, it had the right signs, and missed their small coefficients by up to 7 μV/K. In our tests on 18 doped crystals with gaps under 1 eV in r²SCAN, it missed 76 measured coefficients by 24 μV/K in the median, and nine in ten by under 100. Our checks add no k-points between the lines that a note describes, so a value can occasionally be off by several times what they show, above all where many bands cross near an edge, as in a supercell."}, "notes": ["Each mass is that of one parabolic band with as many electrons and the same conductivity or Seebeck coefficient. Those are of the electrons alone, and count the undoped crystal's own among them.", "The values without an axis are for grains of all orientations side by side.", "While one sign of carrier conducts, the coefficient depends on how the relaxation time changes with energy, and not on its length. The second set of values has scattering in proportion to the density of states, which in doped crystals missed measurements by more, nearly always falling short, and sometimes had the wrong sign.", "The highest power factor is sought among the dopings of 10¹⁷ to 10²¹ per cm³ that give the coefficient the carriers' own sign, and leave the Fermi level within 0.5 eV of the gap.", "Doping only moves the Fermi level in the static crystal's bands, which is crude at 10²¹ per cm³. Phonon drag and polarons are left out, and whether the crystal can be so doped or so heated isn't calculated.", "The remaining notes are on the crystal's structure and ground state.", "Without spin–orbit coupling, the gap in r²SCAN+rVV10 of a compound of Pb, Bi or Po can be far wider than the real one, as it is in PbTe and Bi₂Te₃.", "With spin–orbit coupling a gap in r²SCAN+rVV10 is usually too narrow, so it needn't be nearer the real one than the gap without."], "caution": "Some of these results are doubtful; see the notes after them.", "values": {"net_doping_per_cm3": [1e+18, 1e+19, 1e+20, 1e+21], "seebeck_coefficient_microvolt_per_K": {"300 K": [-45, -174, -108, -31], "600 K": [-43, -80, -160, -60], "900 K": [-48, -62, -144, -86]}, "seebeck_coefficient_with_scattering_by_density_of_states_microvolt_per_K": {"300 K": [63, -20, -67, 10], "600 K": [-1, -15, -85, 2], "900 K": [-24, -29, -67, -12]}, "seebeck_coefficient_by_axis_microvolt_per_K": {"a": {"300 K": [18, -135, -108, -34], "600 K": [9, -30, -154, -66], "900 K": [-8, -22, -125, -95]}, "c": {"300 K": [-159, -220, -107, -28], "600 K": [-123, -151, -166, -53], "900 K": [-106, -117, -165, -76]}}, "conductivity_over_relaxation_time_1e18_per_ohm_m_s": {"300 K": [1.1, 1.6, 12, 90], "600 K": [4.8, 5.0, 12, 85], "900 K": [10, 11, 15, 79]}, "conductivity_over_relaxation_time_by_axis_1e18_per_ohm_m_s": {"a": {"300 K": [1.1, 1.3, 8.8, 71], "600 K": [4.3, 4.4, 9.2, 68], "900 K": [9.3, 9.3, 12, 64]}, "c": {"300 K": [1.2, 2.3, 18, 130], "600 K": [5.6, 6.1, 18, 120], "900 K": [13, 13, 20, 110]}}, "undoped_seebeck_coefficient_microvolt_per_K": {"300 K": -22, "600 K": -38, "900 K": -46}, "undoped_seebeck_coefficient_with_scattering_by_density_of_states_microvolt_per_K": {"300 K": 69, "600 K": 0, "900 K": -24}, "undoped_seebeck_coefficient_by_axis_microvolt_per_K": {"a": {"300 K": 40, "600 K": 13, "900 K": -6}, "c": {"300 K": -140, "600 K": -120, "900 K": -105}}, "undoped_conductivity_over_relaxation_time_1e18_per_ohm_m_s": {"300 K": 1.1, "600 K": 4.7, "900 K": 10}, "undoped_conductivity_over_relaxation_time_by_axis_1e18_per_ohm_m_s": {"a": {"300 K": 1.1, "600 K": 4.3, "900 K": 9.3}, "c": {"300 K": 1.2, "600 K": 5.5, "900 K": 13}}, "undoped_carriers_of_each_sign_per_cm3": {"300 K": 4.3e+18, "600 K": 2.2e+19, "900 K": 5.6e+19}, "fermi_level_above_the_conduction_band_bottom_eV": {"300 K": [-0.02, 0.0, 0.1, 0.37], "600 K": [-0.03, -0.02, 0.07, 0.36], "900 K": [-0.03, -0.02, 0.05, 0.33]}, "conductivity_mass_in_electron_masses": {"300 K": [0.23, 0.23, 0.24, 0.31], "600 K": [0.24, 0.24, 0.25, 0.33], "900 K": [0.27, 0.27, 0.27, 0.36]}, "seebeck_mass_in_electron_masses": {"300 K": [0.79, 0.8, 0.85, 1.0], "600 K": [0.85, 0.85, 0.87, 1.0], "900 K": [0.89, 0.89, 0.9, 1.0]}, "highest_power_factor_over_relaxation_time_1e10_W_per_m_K2_s": {"300 K": 14, "600 K": 37, "900 K": 64}, "doping_at_that_power_factor_per_cm3": {"300 K": 8e+19, "600 K": 3e+20, "900 K": 5e+20}, "seebeck_coefficient_at_that_power_factor_microvolt_per_K": {"300 K": -118, "600 K": -117, "900 K": -116}, "gap_of_these_bands_eV": 0.03}, "structure": {"cell": {"a": 4.42, "c": 24.235}, "sites": [["Pb", "3a", 0, 0, 0], ["Sn", "3a", 0, 0, 0.172], ["Te", "3a", 0, 0, 0.5937], ["Te", "3a", 0, 0, 0.7713]], "relaxed_in": "r²SCAN+rVV10", "starting_structure": "a calculated one from the Alexandria database"}, "ground_state": {"method": "r²SCAN+rVV10", "program": "dft", "energy_above_hull_meV_per_atom": 58, "magnetic_order": "none"}, "notes_on_the_results": {"notes": ["The undoped crystal's own electrons and holes change the coefficient by 10 μV/K or more up to 10¹⁹ per cm³ at 300 K, up to 10²⁰ at 600 K and up to 10²⁰ at 900 K, and the second set's often at heavier doping and lower temperature too. Those values hang on the gap, and on giving electrons and holes the same relaxation time. r²SCAN usually makes a gap too narrow. HSE06 gives these bands a gap of 0.16 eV.", "The bands have a gap of 0.03 eV, against a gap of 0.36 eV without spin–orbit coupling. A narrow gap or an overlap can change much with the method, and these results with it.", "Within 0.3 eV of their bottom, the conduction bands have minima at a point near k = (0.17, 0.42, 1) (6 valleys, with one spin) and at a point near k = (0.43, 0, 0.96) (6 valleys, with one spin, 0.03 eV higher). Here k is in the reciprocal axes of the conventional cell. Valleys with a barrier of under 15 meV between them count as one. Where the coupling parts the spins, a valley that is named for a point may lie beside it. Where two bands cross, the interpolation can make the crossing look like a valley.", "The sums count the calculated bands' states within 1.2 eV of the band edges, with BoltzTraP2's limit on the Fermi function's argument (fd._FD_XMAX) set to 60. For the second set, our script finds the mean squared velocity at each energy in bins of 0.005 meV, on up to eight randomly shifted k-meshes.", "BoltzTraP2 interpolated the bands from 2,847 k-points that symmetry leaves distinct, and misses further points near the edges by about 2 meV. The crystal's lattice planes lie up to 8.1 Å apart, so each k-point near a band edge was put on a line of 16 across the zone, at right angles to those planes. As a check, the sums were repeated with lines of half as many, and with a Fourier series that is smoother from one line to the next, and on a coarser mesh of the interpolated bands, each time with other random shifts. That changes the given tables of Seebeck coefficients and conductivities by 4% or less, with a coefficient's size taken as at least 86 μV/K and at most 500.", "The undoped values hang on the gap, and the coefficient above all on the assumption that electrons and holes have the same relaxation time. At 300 K the two sets disagree even in its sign, so the bands alone don't settle it.", "The remaining notes are on the crystal's structure and ground state.", "Another structure of this formula, one from the Materials Project in space group R-3m, lies 53 meV per atom below the crystal."]}, "run_times": {"this_property": ["r²SCAN single point, 2 runs (4 atoms): 5 s (75 k-points) and 8 s (338 k-points) on 4 vCPUs (AMD EPYC).", "r²SCAN single point with band energies, 4 runs (4 atoms, 196 k-points): from 7 s (bands at 26 k-points) to 13 s (bands at 99 k-points) on 4 vCPUs (AMD EPYC), summing to 36 s.", "r²SCAN+SOC single point with band energies, 4 runs (4 atoms, 196 k-points): from 11 s (bands at 42 k-points) to 31 s (bands at 235 k-points) on 16 vCPUs (AMD EPYC), summing to 83 s.", "r²SCAN+SOC single point with band energies, 10 runs (4 atoms, 196 k-points): from 89 s to 3.9 min (both of those: bands at 230 k-points) on 4 vCPUs (Intel Xeon), summing to 24 min.", "BoltzTraP2, band interpolation and Boltzmann transport, 2 runs (4 atoms, 8 bands, 2,847 irreducible k-points): 2.9 to 3.0 min each on 16 vCPUs.", "BoltzTraP2, band interpolation and Boltzmann transport, 2 runs (4 atoms, 8 bands): 75 s (2,847 irreducible k-points) and 84 s (1,607 irreducible k-points) on 4 vCPUs.", "BoltzTraP2, band interpolation and search for valleys (4 atoms, 8 bands, 560 irreducible k-points): 19 s on 4 vCPUs (AMD EPYC).", "Together these used 3.8 vCPU-hours."]}}